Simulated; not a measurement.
{"material": "amorphous Hf₆₁Ta₃₃Nb₆ oxide", "family": "amorphous high-κ oxides", "design": {"base": "Hf", "second": "Nb", "second_percent": 6, "third": "Ta", "third_percent": 33, "fourth": null, "fourth_percent": 0, "nitrogen": 0}, "nominal_atomic_percent": {"Hf": 19.09, "Nb": 1.88, "O": 68.7, "Ta": 10.33}, "method": "One cell of this glass, which learned potentials quenched from the melt and DFT then relaxed. One cell's values scatter about the glass's. Springs kept the hot anions from pairing. So fast a quench leaves more disorder than a real glass has, and the composition may really crystallise or unmix. VASP then calculated the cells in r²SCAN+rVV10 at one k-point, without spin. A cell counts as relaxed if no force is over 0.15 eV/Å. A learned potential proposes how the ions follow a strain or a field, and directions in which it slides are pinned. That can leave one cell's modulus a fifth too high. The moduli are Voigt's averages, an upper bound. Neighbours are counted within 1.32 times the cation's usual distance to its three nearest anions, and their means are over the cations. The mean bond length averages each kind of bond's median. The formation energy is from the elements' crystals and molecules, whose runs had their own cutoff and k-meshes, with no correction. The electrons' responses are plain r²SCAN's. The spectrum is of independent electrons on a finer mesh, with the empty bands raised by HSE06's shift. Tauc's line is fitted where α is 30,000 to 200,000 per cm, and no gap is given where it ends well below the cells' lowest transitions. The index is at 633 nm, from ε∞ in a finite field, with that spectrum's dispersion.", "check_against_measurements": {"summary": "Against measurements on dense films and bulk glasses of oxides and oxynitrides, this method's mean error, and its root-mean-square error in a change, were: density 1% low and 5% (45 cases); Young's modulus 18% low and 21% (29 cases); index 1% high and 3% (34 cases); dielectric constant κ 3% low and 37% (76 cases); Tauc gap 13% low and 23% (31 cases, and 1 with no value). Over amorphous materials of all sorts, they were 1% high and 2% for 50 bond lengths, and 1% high and 13% for 53 coordination numbers. No formation energy or thermal conductivity was compared.", "properties": {"density": {"bar": "met", "least_change_taken_as_resolved": "12%"}, "Young's modulus": {"bar": "missed, with an error in a change of 21% (23% among films), against a bar of 11% and 64% for predicting no change", "least_change_taken_as_resolved": "26%"}, "refractive index": {"bar": "missed, with an error in a change of 4.1% among films, against a bar of 3.5% and 19% for predicting no change", "least_change_taken_as_resolved": "7%"}, "dielectric constant κ": {"bar": "missed, with an error in a change of 37% (45% among films), against a bar of 15% and 90% for predicting no change", "least_change_taken_as_resolved": "57%"}, "Tauc gap": {"bar": "missed, with an error in a change of 23%, against a bar of 9% and 39% for predicting no change", "least_change_taken_as_resolved": "26%"}, "mean bond length": {"bar": "missed, with an error in a change of 2.7% among films, against a bar of 2% and 22% for predicting no change", "least_change_taken_as_resolved": "4%"}, "mean coordination number": {"bar": "missed, with an error in a change of 13% (15% among films), against a bar of 10% and 69% for predicting no change", "least_change_taken_as_resolved": "17%"}}}, "atoms_in_the_cell": {"Hf": 19, "Nb": 2, "O": 68, "Ta": 10}, "density_g_per_cm3": 8.841, "youngs_modulus_gpa": 151.401, "mean_coordination": 6.323, "mean_bond_length_angstrom": 2.063, "formation_energy_ev_per_atom": -3.424, "static_dielectric_constant": 20.639, "refractive_index": 2.165, "tauc_gap_ev": 4.451, "bulk_modulus_gpa": 109.689, "shear_modulus_gpa": 59.609, "electronic_dielectric_constant": 4.516, "hse06_gap_between_levels_at_gamma_ev": 4.106, "failures": [], "structure_from_the_learned_potential": {"cubic_cell_side_angstrom": 10.705, "positions_angstrom": {"Hf": [[1.459, 1.221, 3.678], [8.64, 10.131, 3.9], [7.509, 4.439, 7.338], [8.48, 7.022, 4.8], [2.119, 4.685, 3.609], [9.312, 1.672, 7.256], [9.566, 8.894, 8.24], [7.066, 6.996, 9.424], [9.347, 3.614, 9.972], [3.847, 5.47, 0.842], [7.125, 2.282, 4.786], [6.928, 10.06, 6.778], [8.949, 8.878, 0.781], [0.595, 9.091, 5.426], [3.747, 8.678, 4.972], [9.857, 4.065, 2.387], [5.951, 8.217, 1.611], [8.008, 1.592, 1.693], [4.826, 2.653, 2.439]], "Nb": [[0.364, 6.502, 10.027], [6.005, 0.239, 10.235]], "O": [[10.067, 8.228, 3.737], [6.427, 6.609, 4.527], [2.536, 10.083, 3.905], [2.038, 2.177, 10.364], [7.194, 0.692, 3.411], [1.9, 10.357, 9.994], [3.457, 8.303, 8.614], [5.019, 6.794, 10.133], [4.202, 7.132, 6.298], [5.717, 5.829, 7.705], [5.849, 10.298, 8.544], [4.694, 9.787, 0.744], [1.41, 4.945, 5.458], [8.072, 3.808, 1.03], [7.366, 6.671, 0.831], [10.672, 0.043, 4.43], [8.447, 5.52, 3.137], [3.831, 4.529, 9.621], [8.484, 5.796, 6.298], [9.138, 10.588, 1.916], [9.883, 8.068, 6.335], [8.385, 3.106, 6.081], [8.525, 10.589, 7.953], [4.73, 1.618, 9.917], [2.0, 3.113, 7.962], [5.981, 1.454, 1.399], [2.543, 6.262, 2.327], [4.515, 8.86, 3.026], [2.362, 9.053, 6.37], [10.494, 7.531, 1.079], [9.108, 7.554, 9.749], [2.413, 5.727, 7.739], [3.181, 0.501, 7.728], [4.852, 10.066, 5.837], [6.254, 1.3, 6.446], [0.73, 7.961, 8.841], [5.489, 4.166, 0.961], [10.368, 4.966, 0.497], [0.869, 3.106, 3.187], [2.022, 8.653, 1.622], [8.816, 2.624, 3.329], [10.564, 5.019, 8.67], [3.367, 1.21, 2.406], [4.993, 2.033, 4.427], [7.892, 5.201, 9.235], [10.031, 10.053, 10.201], [0.412, 10.162, 7.391], [5.246, 6.36, 2.12], [3.236, 3.88, 2.014], [9.998, 2.324, 0.888], [1.813, 7.719, 4.375], [7.497, 8.241, 7.88], [8.442, 0.591, 5.603], [4.362, 2.756, 7.408], [1.176, 0.429, 1.735], [0.051, 2.826, 6.479], [8.164, 2.857, 8.475], [2.604, 1.743, 5.226], [2.127, 6.275, 10.441], [7.692, 0.957, 10.42], [0.306, 5.628, 3.135], [7.01, 9.003, 10.671], [3.955, 4.963, 4.454], [6.117, 4.036, 5.911], [7.631, 8.642, 2.554], [6.434, 3.724, 3.276], [7.619, 8.861, 5.177], [10.384, 1.955, 9.144]], "Ta": [[3.211, 10.048, 2.006], [0.982, 7.398, 2.664], [2.176, 9.718, 8.254], [3.922, 6.505, 8.384], [0.558, 0.937, 10.663], [5.244, 5.649, 5.535], [3.436, 2.748, 9.148], [6.861, 5.124, 1.953], [0.942, 4.315, 7.128], [4.262, 1.353, 6.158]]}}, "structure_relaxed_by_dft": {"cubic_cell_side_angstrom": 10.674, "positions_angstrom": {"Hf": [[1.441, 1.229, 3.683], [8.61, 10.103, 3.883], [7.484, 4.392, 7.345], [8.462, 6.985, 4.806], [2.122, 4.696, 3.598], [9.31, 1.632, 7.238], [9.516, 8.854, 8.201], [7.029, 6.966, 9.393], [9.311, 3.604, 9.943], [3.84, 5.453, 0.843], [7.122, 2.29, 4.783], [6.878, 10.026, 6.746], [8.896, 8.829, 0.778], [0.604, 9.065, 5.412], [3.746, 8.641, 4.945], [9.85, 4.047, 2.385], [5.898, 8.182, 1.565], [7.982, 1.585, 1.691], [4.817, 2.64, 2.437]], "Nb": [[0.357, 6.488, 9.975], [5.984, 0.243, 10.193]], "O": [[10.035, 8.209, 3.713], [6.41, 6.592, 4.54], [2.515, 10.046, 3.899], [2.068, 2.113, 10.331], [7.165, 0.701, 3.401], [1.874, 10.296, 9.983], [3.421, 8.28, 8.631], [5.01, 6.808, 10.175], [4.21, 7.152, 6.314], [5.671, 5.798, 7.736], [5.81, 10.239, 8.509], [4.678, 9.781, 0.72], [1.334, 4.97, 5.416], [8.067, 3.79, 1.032], [7.366, 6.656, 0.831], [10.633, 0.043, 4.424], [8.43, 5.505, 3.142], [3.818, 4.539, 9.583], [8.479, 5.751, 6.298], [9.127, 10.55, 1.905], [9.864, 8.013, 6.308], [8.392, 3.089, 6.092], [8.482, 10.545, 7.923], [4.822, 1.689, 9.823], [1.977, 3.166, 7.96], [5.955, 1.43, 1.387], [2.521, 6.243, 2.278], [4.494, 8.837, 2.997], [2.374, 9.056, 6.351], [10.474, 7.507, 1.045], [9.078, 7.501, 9.702], [2.379, 5.713, 7.662], [3.16, 0.552, 7.747], [4.831, 10.052, 5.812], [6.242, 1.313, 6.455], [0.724, 7.945, 8.785], [5.482, 4.146, 0.948], [10.374, 4.943, 0.482], [0.883, 3.112, 3.172], [2.014, 8.635, 1.615], [8.808, 2.608, 3.332], [10.497, 5.018, 8.623], [3.346, 1.227, 2.439], [4.995, 2.036, 4.424], [7.865, 5.162, 9.237], [9.992, 10.001, 10.159], [0.39, 10.142, 7.357], [5.24, 6.325, 2.145], [3.242, 3.875, 2.028], [9.982, 2.319, 0.895], [1.824, 7.684, 4.368], [7.461, 8.2, 7.837], [8.406, 0.586, 5.584], [4.344, 2.805, 7.357], [1.185, 0.421, 1.748], [0.094, 2.755, 6.417], [8.146, 2.813, 8.469], [2.596, 1.763, 5.21], [2.164, 6.284, 10.327], [7.695, 0.908, 10.401], [0.303, 5.627, 3.11], [6.994, 8.942, 10.598], [3.935, 4.979, 4.475], [6.118, 4.019, 5.9], [7.58, 8.637, 2.516], [6.436, 3.692, 3.261], [7.604, 8.826, 5.162], [10.371, 1.935, 9.121]], "Ta": [[3.186, 10.043, 1.994], [0.964, 7.396, 2.652], [2.164, 9.69, 8.229], [3.851, 6.46, 8.42], [0.532, 0.911, 10.64], [5.231, 5.645, 5.576], [3.422, 2.734, 9.098], [6.848, 5.112, 1.951], [0.883, 4.306, 7.073], [4.252, 1.364, 6.144]]}}, "run_times": ["melt and quench on the learned potential PET-MAD-S 1.6 (with VASP's single points, to correct its pressure), 6 runs (99 atoms): 6,004 to 7,838 s each on 4 vCPUs (AMD EPYC).", "r²SCAN+rVV10 relaxation in VASP, 6 runs (99 atoms): 452 to 910 s each on 16 vCPUs (AMD EPYC, Intel Xeon).", "r²SCAN response to a field in VASP, 4 runs (99 atoms): 1,247 to 2,970 s each on 16 vCPUs (AMD EPYC, Intel Xeon).", "r²SCAN+rVV10 force constants in VASP, 4 runs (99 atoms): 488 to 1,282 s each on 16 vCPUs (AMD EPYC, Intel Xeon).", "r²SCAN+rVV10 elastic constants in VASP, 6 runs (99 atoms): 674 to 1,789 s each on 16 vCPUs (AMD EPYC, Intel Xeon).", "HSE06 levels in VASP, 4 runs (99 atoms): 190 to 374 s each on 16 vCPUs (Intel Xeon).", "r²SCAN optical spectrum in VASP, 4 runs (99 atoms): 549 to 845 s each on 16 vCPUs (AMD EPYC, Intel Xeon)."]}